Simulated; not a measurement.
{"formula": "BaSrMgSe3", "space_group": "Pnma", "property": "Bader charges", "method": {"name": "r²SCAN+rVV10, with Bader's analysis of the density", "program": "our DFT code", "known_error": "In our tests on over 100 crystals, our DFT code's and VASP's mean charges of an element differed by 0.01 e in the median, and by about 0.3 e at most, in perchlorates, where our DFT code's match a calculation with all the electrons."}, "notes": ["Sites are numbered by element in the order of the structure's list, and are given only where an element's atoms differ by 0.05 e or more.", "A Bader charge is not an oxidation state: in a salt it's usually smaller, and in an alloy it also counts how the atoms share the space.", "Our own script averages the atoms' charges, and gives any maximum of the density on a bond between two like atoms of a non-metal or metalloid to those atoms.", "The remaining notes are on the crystal's structure and ground state.", "The gap in r²SCAN+rVV10 is typically 20 to 30% too narrow, by our tests."], "values": {"mean_charges_e": {"Ba": 1.45, "Sr": 1.53, "Mg": 1.64, "Se": -1.54}, "charges_of_unlike_sites_e": {"Se1": -1.57, "Se2": -1.54, "Se3": -1.5}, "mean_basin_volumes_Å3": {"Ba": 27.7, "Sr": 20.1, "Mg": 6.4, "Se": 40.1}}, "structure": {"cell": {"a": 9.061, "b": 4.327, "c": 17.798}, "sites": [["Ba", "4c", 0.233, 0.25, 0.0419], ["Sr", "4c", 0.0765, 0.25, 0.7816], ["Mg", "4c", 0.125, 0.25, 0.3656], ["Se", "4c", 0.013, 0.25, 0.5996], ["Se", "4c", 0.1841, 0.25, 0.2265], ["Se", "4c", 0.3813, 0.25, 0.4208]], "relaxed_in": "r²SCAN+rVV10", "starting_structure": "a calculated one from the Open Quantum Materials Database"}, "ground_state": {"method": "r²SCAN+rVV10", "program": "our DFT code", "energy_above_hull_meV_per_atom": 30, "magnetic_order": "none"}, "run_times": {"this_property": ["Our DFT code, r²SCAN+rVV10 single point with Bader charges (24 atoms, 72 k-points): 25 s on 16 vCPUs (AMD EPYC)."]}}